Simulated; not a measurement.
{"material": "amorphous Ta₀.₉Hf₀.₁O₂.₄₅ on GaN", "family": "amorphous insulators on GaN and silicon carbide", "design": {"channel": "GaN", "host": "Ta", "guest": "Hf", "share": 0.1, "nitrogen": 0}, "what": "one periodic stack of amorphous Ta₀.₉Hf₀.₁O₂.₄₅ and GaN(0001), with two interfaces", "formula": "Ga120Hf3Ta26H18N120O80", "method": "Quenched from the melt with the learned potential PET-MAD, and partly relaxed in r²SCAN with the channel's inner planes held. The barriers use this stack's line-up, HSE06 edges for the channel, and dielectric-dependent PBE0 edges for the vibrating glass. The channel is two mirrored halves, whose backs are capped with hydrogen and face each other across a gap.", "check_against_measurements": {"summary": "Barriers for holes were compared with 18 photoemission values from three groups, mostly of simple oxides on GaN. A change of insulator within one group's values was 0.63 eV off, against 1.03 eV for predicting no change, but among the metal oxides alone it was hardly better than predicting no change. Barriers for electrons failed the same check (1.6 eV off, no better than no change), and oxynitrides, the interface's own dipole and the other properties are unchecked.", "properties": {"barrier for holes": {"bar": "missed, with an error in a change of 0.63 eV, where 0.5 was allowed and predicting no change gives 1.03", "least_change_taken_as_resolved": "0.65 eV"}}, "failed": {"barrier for electrons": "an error in a change of 1.63 eV, against a bar of 0.50 and 1.60 for predicting no change"}}, "known_limit": "Against 12 measured cases on GaN and SiC, ten of this method's conduction edges were within about 0.8 eV, as often high as low. MgO's was about 3 eV too low, and that of an oxide of Al and Ti 1.5 eV too high. So a change in the barrier for electrons between insulators was no better than predicting none.", "caveats": ["By our own rule, a cell is partly crystallised if its cations' strongest Bragg peak is over half a perfect crystal's. Glassy ones have 0.15 to 0.4 of it, and some lie between.", "The hybrid's gaps of these glasses can miss those of real films by about 2 eV either way. Silica's is 9.9 eV against a measured 8.9 (Afanas'ev and Stesmans, 2000), and MgO's barriers on GaN are 2.3 eV for holes and 0.1 for electrons, against a measured 1.2 and 2.8 (Supardan and colleagues, 2019)."], "against_photoemission": "This very pair wasn't compared. In the check's Ta₂O₅ on GaN, the insulator's conduction edge over the channel's valence edge is 0.78 eV above one group's measured value, and the barrier for holes is 0.44 eV above one group's measured value. This design may miss by another amount.", "quench_ps": 13.8, "partly_crystallised": false, "strongest_bragg_peak_of_the_cations": 0.254, "barriers_ev": {"electrons": 1.38, "holes": 1.091}, "r2scan_gap_at_one_k_point_ev": 2.089, "largest_force_left_ev_angstrom": 0.093, "structure_from_learned_potential": {"lattice_angstrom": [[9.567, 5.524, 0.0], [-9.567, 5.524, 0.0], [0.0, 0.0, 45.951]], "sites_fractional": [["Ga", 0.9993, 0.5007, 0.6085], ["Ga", 0.1586, 0.8292, 0.6092], ["Ga", 0.994, 0.9943, 0.6086], ["Ga", 0.1593, 0.3293, 0.6132], ["Ga", 0.3313, 0.6664, 0.6081], ["Ga", 0.3324, 0.165, 0.604], ["Ga", 0.5004, 0.5052, 0.6133], ["Ga", 0.6665, 0.8318, 0.6104], ["Ga", 0.5044, 0.9969, 0.612], ["Ga", 0.6701, 0.3318, 0.6095], ["Ga", 0.8306, 0.6581, 0.6095], ["Ga", 0.831, 0.165, 0.6106], ["N", 0.1646, 0.6671, 0.5946], ["N", 0.3343, 0.9973, 0.5982], ["N", 0.1648, 0.1651, 0.5972], ["N", 0.3291, 0.4938, 0.5982], ["N", 0.5004, 0.8319, 0.5958], ["N", 0.5, 0.3354, 0.5986], ["N", 0.6659, 0.6645, 0.5969], ["N", 0.8308, 0.9991, 0.5957], ["N", 0.6644, 0.164, 0.5961], ["N", 0.8318, 0.4963, 0.5945], ["N", 0.9943, 0.8285, 0.5948], ["N", 0.998, 0.3314, 0.5967], ["Ga", 0.1661, 0.6664, 0.5532], ["Ga", 0.334, 0.9977, 0.5539], ["Ga", 0.1647, 0.1669, 0.5537], ["Ga", 0.3327, 0.4985, 0.555], ["Ga", 0.5007, 0.8336, 0.5539], ["Ga", 0.5022, 0.3361, 0.554], ["Ga", 0.6669, 0.6669, 0.5544], ["Ga", 0.8323, 0.9997, 0.5538], ["Ga", 0.6668, 0.1661, 0.5541], ["Ga", 0.8337, 0.5002, 0.5531], ["Ga", 0.9989, 0.8321, 0.5533], ["Ga", 0.9996, 0.3328, 0.5543], ["N", 0.0, 0.5, 0.5401], ["N", 0.1667, 0.8333, 0.5401], ["N", 0.0, 0.0, 0.5401], ["N", 0.1667, 0.3333, 0.5401], ["N", 0.3333, 0.6667, 0.5401], ["N", 0.3333, 0.1667, 0.5401], ["N", 0.5, 0.5, 0.5401], ["N", 0.6667, 0.8333, 0.5401], ["N", 0.5, 0.0, 0.5401], ["N", 0.6667, 0.3333, 0.5401], ["N", 0.8333, 0.6667, 0.5401], ["N", 0.8333, 0.1667, 0.5401], ["Ga", 0.0, 0.5, 0.4976], ["Ga", 0.1667, 0.8333, 0.4976], ["Ga", 0.0, 0.0, 0.4976], ["Ga", 0.1667, 0.3333, 0.4976], ["Ga", 0.3333, 0.6667, 0.4976], ["Ga", 0.3333, 0.1667, 0.4976], ["Ga", 0.5, 0.5, 0.4976], ["Ga", 0.6667, 0.8333, 0.4976], ["Ga", 0.5, 0.0, 0.4976], ["Ga", 0.6667, 0.3333, 0.4976], ["Ga", 0.8333, 0.6667, 0.4976], ["Ga", 0.8333, 0.1667, 0.4976], ["N", 0.1667, 0.6667, 0.4836], ["N", 0.3333, 1.0, 0.4836], ["N", 0.1667, 0.1667, 0.4836], ["N", 0.3333, 0.5, 0.4836], ["N", 0.5, 0.8333, 0.4836], ["N", 0.5, 0.3333, 0.4836], ["N", 0.6667, 0.6667, 0.4836], ["N", 0.8333, 1.0, 0.4836], ["N", 0.6667, 0.1667, 0.4836], ["N", 0.8333, 0.5, 0.4836], ["N", 0.0, 0.8333, 0.4836], ["N", 1.0, 0.3333, 0.4836], ["Ga", 0.1667, 0.6667, 0.441], ["Ga", 0.3333, 1.0, 0.441], ["Ga", 0.1667, 0.1667, 0.441], ["Ga", 0.3333, 0.5, 0.441], ["Ga", 0.5, 0.8333, 0.441], ["Ga", 0.5, 0.3333, 0.441], ["Ga", 0.6667, 0.6667, 0.441], ["Ga", 0.8333, 1.0, 0.441], ["Ga", 0.6667, 0.1667, 0.441], ["Ga", 0.8333, 0.5, 0.441], ["Ga", 0.0, 0.8333, 0.441], ["Ga", 1.0, 0.3333, 0.441], ["N", 0.0, 0.5, 0.4271], ["N", 0.1667, 0.8333, 0.4271], ["N", 0.0, 0.0, 0.4271], ["N", 0.1667, 0.3333, 0.4271], ["N", 0.3333, 0.6667, 0.4271], ["N", 0.3333, 0.1667, 0.4271], ["N", 0.5, 0.5, 0.4271], ["N", 0.6667, 0.8333, 0.4271], ["N", 0.5, 0.0, 0.4271], ["N", 0.6667, 0.3333, 0.4271], ["N", 0.8333, 0.6667, 0.4271], ["N", 0.8333, 0.1667, 0.4271], ["Ga", 0.0, 0.5, 0.3845], ["Ga", 0.1667, 0.8333, 0.3845], ["Ga", 0.0, 0.0, 0.3845], ["Ga", 0.1667, 0.3333, 0.3845], ["Ga", 0.3333, 0.6667, 0.3845], ["Ga", 0.3333, 0.1667, 0.3845], ["Ga", 0.5, 0.5, 0.3845], ["Ga", 0.6667, 0.8333, 0.3845], ["Ga", 0.5, 0.0, 0.3845], ["Ga", 0.6667, 0.3333, 0.3845], ["Ga", 0.8333, 0.6667, 0.3845], ["Ga", 0.8333, 0.1667, 0.3845], ["N", 0.1667, 0.6667, 0.3706], ["N", 0.3333, 1.0, 0.3706], ["N", 0.1667, 0.1667, 0.3706], ["N", 0.3333, 0.5, 0.3706], ["N", 0.5, 0.8333, 0.3706], ["N", 0.5, 0.3333, 0.3706], ["N", 0.6667, 0.6667, 0.3706], ["N", 0.8333, 1.0, 0.3706], ["N", 0.6667, 0.1667, 0.3706], ["N", 0.8333, 0.5, 0.3706], ["N", 0.0, 0.8333, 0.3706], ["N", 1.0, 0.3333, 0.3706], ["H", 0.3333, 1.0, 0.3484], ["H", 0.1667, 0.1667, 0.3484], ["H", 0.3333, 0.5, 0.3484], ["H", 0.5, 0.8333, 0.3484], ["H", 0.6667, 0.6667, 0.3484], ["H", 0.6667, 0.1667, 0.3484], ["H", 0.8333, 0.5, 0.3484], ["H", 0.0, 0.8333, 0.3484], ["H", 1.0, 0.3333, 0.3484], ["Ga", 0.0049, 0.5047, 0.0009], ["Ga", 0.174, 0.847, 0.9975], ["Ga", 0.0002, 0.0007, 0.0006], ["Ga", 0.1655, 0.3321, 0.0014], ["Ga", 0.3329, 0.6653, 0.9979], ["Ga", 0.3393, 0.176, 0.0005], ["Ga", 0.5043, 0.5051, 0.0005], ["Ga", 0.6682, 0.8348, 0.0005], ["Ga", 0.5044, 0.005, 0.0002], ["Ga", 0.6694, 0.3378, 0.0012], ["Ga", 0.8369, 0.6717, 0.001], ["Ga", 0.8351, 0.1692, 0.9997], ["N", 0.1728, 0.677, 0.0124], ["N", 0.341, 0.0089, 0.0139], ["N", 0.1677, 0.1663, 0.0144], ["N", 0.3336, 0.5007, 0.0135], ["N", 0.4983, 0.8324, 0.0131], ["N", 0.5042, 0.3405, 0.0151], ["N", 0.6691, 0.6702, 0.0148], ["N", 0.8333, 0.0019, 0.0144], ["N", 0.671, 0.1715, 0.0142], ["N", 0.838, 0.5049, 0.0137], ["N", 0.0054, 0.8374, 0.0142], ["N", 0.9995, 0.3353, 0.0147], ["Ga", 0.1685, 0.6692, 0.0555], ["Ga", 0.3342, 0.0009, 0.0561], ["Ga", 0.1668, 0.1662, 0.0566], ["Ga", 0.3336, 0.5005, 0.0562], ["Ga", 0.4994, 0.8327, 0.0559], ["Ga", 0.5003, 0.3341, 0.0569], ["Ga", 0.667, 0.6671, 0.0568], ["Ga", 0.8334, 0.0002, 0.0565], ["Ga", 0.6674, 0.1671, 0.0564], ["Ga", 0.8341, 0.5008, 0.0564], ["Ga", 0.0015, 0.8341, 0.0563], ["Ga", 0.9994, 0.3331, 0.0567], ["N", 0.0, 0.5, 0.0704], ["N", 0.1667, 0.8333, 0.0704], ["N", 0.0, 0.0, 0.0704], ["N", 0.1667, 0.3333, 0.0704], ["N", 0.3333, 0.6667, 0.0704], ["N", 0.3333, 0.1667, 0.0704], ["N", 0.5, 0.5, 0.0704], ["N", 0.6667, 0.8333, 0.0704], ["N", 0.5, 0.0, 0.0704], ["N", 0.6667, 0.3333, 0.0704], ["N", 0.8333, 0.6667, 0.0704], ["N", 0.8333, 0.1667, 0.0704], ["Ga", 0.0, 0.5, 0.113], ["Ga", 0.1667, 0.8333, 0.113], ["Ga", 0.0, 0.0, 0.113], ["Ga", 0.1667, 0.3333, 0.113], ["Ga", 0.3333, 0.6667, 0.113], ["Ga", 0.3333, 0.1667, 0.113], ["Ga", 0.5, 0.5, 0.113], ["Ga", 0.6667, 0.8333, 0.113], ["Ga", 0.5, 0.0, 0.113], ["Ga", 0.6667, 0.3333, 0.113], ["Ga", 0.8333, 0.6667, 0.113], ["Ga", 0.8333, 0.1667, 0.113], ["N", 0.1667, 0.6667, 0.127], ["N", 0.3333, 1.0, 0.127], ["N", 0.1667, 0.1667, 0.127], ["N", 0.3333, 0.5, 0.127], ["N", 0.5, 0.8333, 0.127], ["N", 0.5, 0.3333, 0.127], ["N", 0.6667, 0.6667, 0.127], ["N", 0.8333, 1.0, 0.127], ["N", 0.6667, 0.1667, 0.127], ["N", 0.8333, 0.5, 0.127], ["N", 0.0, 0.8333, 0.127], ["N", 1.0, 0.3333, 0.127], ["Ga", 0.1667, 0.6667, 0.1696], ["Ga", 0.3333, 1.0, 0.1696], ["Ga", 0.1667, 0.1667, 0.1696], ["Ga", 0.3333, 0.5, 0.1696], ["Ga", 0.5, 0.8333, 0.1696], ["Ga", 0.5, 0.3333, 0.1696], ["Ga", 0.6667, 0.6667, 0.1696], ["Ga", 0.8333, 1.0, 0.1696], ["Ga", 0.6667, 0.1667, 0.1696], ["Ga", 0.8333, 0.5, 0.1696], ["Ga", 0.0, 0.8333, 0.1696], ["Ga", 1.0, 0.3333, 0.1696], ["N", 0.0, 0.5, 0.1835], ["N", 0.1667, 0.8333, 0.1835], ["N", 0.0, 0.0, 0.1835], ["N", 0.1667, 0.3333, 0.1835], ["N", 0.3333, 0.6667, 0.1835], ["N", 0.3333, 0.1667, 0.1835], ["N", 0.5, 0.5, 0.1835], ["N", 0.6667, 0.8333, 0.1835], ["N", 0.5, 0.0, 0.1835], ["N", 0.6667, 0.3333, 0.1835], ["N", 0.8333, 0.6667, 0.1835], ["N", 0.8333, 0.1667, 0.1835], ["Ga", 0.0, 0.5, 0.2261], ["Ga", 0.1667, 0.8333, 0.2261], ["Ga", 0.0, 0.0, 0.2261], ["Ga", 0.1667, 0.3333, 0.2261], ["Ga", 0.3333, 0.6667, 0.2261], ["Ga", 0.3333, 0.1667, 0.2261], ["Ga", 0.5, 0.5, 0.2261], ["Ga", 0.6667, 0.8333, 0.2261], ["Ga", 0.5, 0.0, 0.2261], ["Ga", 0.6667, 0.3333, 0.2261], ["Ga", 0.8333, 0.6667, 0.2261], ["Ga", 0.8333, 0.1667, 0.2261], ["N", 0.1667, 0.6667, 0.24], ["N", 0.3333, 1.0, 0.24], ["N", 0.1667, 0.1667, 0.24], ["N", 0.3333, 0.5, 0.24], ["N", 0.5, 0.8333, 0.24], ["N", 0.5, 0.3333, 0.24], ["N", 0.6667, 0.6667, 0.24], ["N", 0.8333, 1.0, 0.24], ["N", 0.6667, 0.1667, 0.24], ["N", 0.8333, 0.5, 0.24], ["N", 0.0, 0.8333, 0.24], ["N", 1.0, 0.3333, 0.24], ["H", 0.3333, 1.0, 0.2622], ["H", 0.1667, 0.1667, 0.2622], ["H", 0.3333, 0.5, 0.2622], ["H", 0.5, 0.8333, 0.2622], ["H", 0.6667, 0.6667, 0.2622], ["H", 0.6667, 0.1667, 0.2622], ["H", 0.8333, 0.5, 0.2622], ["H", 0.0, 0.8333, 0.2622], ["H", 1.0, 0.3333, 0.2622], ["O", 0.2478, 0.3616, 0.7814], ["O", 0.9878, 0.8326, 0.9101], ["O", 0.3011, 0.8342, 0.6942], ["Ta", 0.1767, 0.6865, 0.6703], ["O", 0.8984, 0.7439, 0.8046], ["O", 0.6598, 0.8336, 0.6505], ["O", 0.9124, 0.3469, 0.6902], ["O", 0.6619, 0.0998, 0.9019], ["O", 0.09, 0.933, 0.7615], ["O", 0.1887, 0.8384, 0.801], ["O", 0.9786, 0.997, 0.9604], ["Ta", 0.675, 0.9866, 0.6741], ["O", 0.716, 0.0754, 0.7742], ["O", 0.9759, 0.9593, 0.6473], ["Ta", 0.0843, 0.7703, 0.8813], ["O", 0.9334, 0.0001, 0.8011], ["Hf", 0.3533, 0.7165, 0.7198], ["Ta", 0.3765, 0.7217, 0.8537], ["O", 0.2999, 0.5885, 0.756], ["O", 0.8369, 0.9999, 0.9178], ["O", 0.1177, 0.2898, 0.6522], ["O", 0.6148, 0.5348, 0.7116], ["Ta", 0.5984, 0.3898, 0.7387], ["O", 0.5187, 0.5202, 0.96], ["O", 0.6028, 0.5239, 0.7703], ["Ta", 0.9955, 0.2394, 0.6845], ["O", 0.8776, 0.6708, 0.7497], ["O", 0.4595, 0.1257, 0.8486], ["O", 0.0919, 0.9031, 0.8489], ["Ta", 0.1485, 0.5309, 0.9298], ["O", 0.3146, 0.5731, 0.9022], ["O", 0.2639, 0.4813, 0.8432], ["Ta", 0.0474, 0.7893, 0.734], ["O", 0.2457, 0.9664, 0.8904], ["O", 0.2012, 0.7168, 0.8597], ["Ta", 0.2847, 0.411, 0.74], ["O", 0.4381, 0.4524, 0.9114], ["O", 0.7086, 0.3483, 0.6483], ["Ta", 0.0679, 0.9163, 0.8029], ["O", 0.0376, 0.3466, 0.9137], ["Hf", 0.2588, 0.7222, 0.7844], ["O", 0.7828, 0.7693, 0.6901], ["Ta", 0.8371, 0.461, 0.6759], ["O", 0.1086, 0.6565, 0.9116], ["O", 0.3967, 0.331, 0.7367], ["O", 0.1261, 0.2959, 0.7173], ["Ta", 0.1358, 0.388, 0.809], ["O", 0.7343, 0.3074, 0.8642], ["O", 0.7522, 0.4117, 0.7644], ["O", 0.6535, 0.3469, 0.9618], ["O", 0.8627, 0.0602, 0.696], ["O", 0.5208, 0.1869, 0.7484], ["Ta", 0.0062, 0.1783, 0.9344], ["O", 0.2771, 0.2516, 0.8659], ["O", 0.6768, 0.7035, 0.915], ["Ta", 0.7723, 0.5648, 0.7866], ["O", 0.0083, 0.5215, 0.6483], ["O", 0.1224, 0.8158, 0.6486], ["O", 0.8348, 0.632, 0.6496], ["O", 0.4852, 0.9065, 0.8644], ["O", 0.7084, 0.3823, 0.7067], ["Ta", 0.6566, 0.9932, 0.935], ["Ta", 0.615, 0.105, 0.8624], ["Ta", 0.8499, 0.8291, 0.9342], ["O", 0.1808, 0.5681, 0.6987], ["O", 0.5477, 0.0069, 0.6508], ["O", 0.9811, 0.6549, 0.6943], ["O", 0.8275, 0.1416, 0.6502], ["O", 0.1337, 0.1387, 0.9164], ["O", 0.0051, 0.2406, 0.8331], ["O", 0.0392, 0.5084, 0.9619], ["Ta", 0.581, 0.0576, 0.7477], ["O", 0.4434, 0.196, 0.9131], ["Hf", 0.2502, 0.058, 0.9312], ["O", 0.7378, 0.477, 0.8227], ["Ta", 0.2749, 0.0893, 0.8542], ["O", 0.3565, 0.2173, 0.9611], ["O", 0.8417, 0.7043, 0.9619], ["Ta", 0.725, 0.4692, 0.8652], ["O", 0.0697, 0.9148, 0.7029], ["O", 0.3124, 0.6865, 0.6464], ["O", 0.3279, 0.6265, 0.9567], ["O", 0.2263, 0.1005, 0.8158], ["Ta", 0.8665, 0.1212, 0.804], ["Ta", 0.5819, 0.6467, 0.6867], ["O", 0.8293, 0.1435, 0.9591], ["O", 0.6602, 0.8278, 0.9598], ["Ta", 0.5363, 0.3606, 0.935], ["O", 0.129, 0.3005, 0.9625], ["O", 0.4358, 0.8748, 0.7545], ["O", 0.5424, 0.4467, 0.8573], ["O", 0.7219, 0.0848, 0.8338], ["O", 0.9794, 0.2765, 0.781], ["O", 0.68, 0.4524, 0.9063], ["O", 0.6312, 0.0647, 0.7095], ["O", 0.9039, 0.6313, 0.8682], ["O", 0.1711, 0.7284, 0.7448], ["O", 0.5514, 0.805, 0.6993], ["Ta", 0.9519, 0.815, 0.6714], ["Ta", 0.3892, 0.4573, 0.8711], ["O", 0.5028, 0.6564, 0.8635], ["O", 0.1158, 0.5426, 0.8026], ["O", 0.5196, 0.8229, 0.9173], ["O", 0.2014, 0.91, 0.9598], ["O", 0.3999, 0.5528, 0.7102], ["Ta", 0.4924, 0.6447, 0.9298], ["O", 0.5385, 0.0126, 0.9608], ["O", 0.5175, 0.5389, 0.6528], ["O", 0.4037, 0.7502, 0.8144]]}, "structure_after_r2scan": {"lattice_angstrom": [[9.567, 5.524, 0.0], [-9.567, 5.524, 0.0], [0.0, 0.0, 45.951]], "sites_fractional": [["Ga", 0.0004, 0.5022, 0.609], ["Ga", 0.1593, 0.8308, 0.6095], ["Ga", 0.9949, 0.9958, 0.6089], ["Ga", 0.1603, 0.3306, 0.6133], ["Ga", 0.3319, 0.6683, 0.6086], ["Ga", 0.3333, 0.1666, 0.6046], ["Ga", 0.5011, 0.5069, 0.6134], ["Ga", 0.6671, 0.8334, 0.6108], ["Ga", 0.5057, 0.9987, 0.6123], ["Ga", 0.6715, 0.3335, 0.61], ["Ga", 0.8314, 0.6597, 0.61], ["Ga", 0.832, 0.1666, 0.6108], ["N", 0.1654, 0.6688, 0.5948], ["N", 0.3352, 0.9988, 0.5983], ["N", 0.1655, 0.1662, 0.5972], ["N", 0.3299, 0.496, 0.5983], ["N", 0.5013, 0.8334, 0.596], ["N", 0.5013, 0.337, 0.5987], ["N", 0.6669, 0.6663, 0.597], ["N", 0.8316, 0.0005, 0.5959], ["N", 0.6655, 0.1658, 0.5962], ["N", 0.8331, 0.4982, 0.5948], ["N", 0.995, 0.83, 0.5951], ["N", 0.9989, 0.3331, 0.5968], ["Ga", 0.1661, 0.6666, 0.5534], ["Ga", 0.3341, 0.9979, 0.5541], ["Ga", 0.1648, 0.167, 0.5538], ["Ga", 0.3327, 0.4989, 0.5551], ["Ga", 0.5008, 0.8338, 0.5541], ["Ga", 0.5024, 0.3363, 0.5543], ["Ga", 0.6671, 0.6672, 0.5546], ["Ga", 0.8322, 0.9999, 0.554], ["Ga", 0.6669, 0.1663, 0.5543], ["Ga", 0.834, 0.5004, 0.5534], ["Ga", 0.9987, 0.8322, 0.5535], ["Ga", 0.9996, 0.3331, 0.5545], ["N", 0.0, 0.5, 0.5401], ["N", 0.1667, 0.8333, 0.5401], ["N", 0.0, 0.0, 0.5401], ["N", 0.1667, 0.3333, 0.5401], ["N", 0.3333, 0.6667, 0.5401], ["N", 0.3333, 0.1667, 0.5401], ["N", 0.5, 0.5, 0.5401], ["N", 0.6667, 0.8333, 0.5401], ["N", 0.5, 0.0, 0.5401], ["N", 0.6667, 0.3333, 0.5401], ["N", 0.8333, 0.6667, 0.5401], ["N", 0.8333, 0.1667, 0.5401], ["Ga", 0.0, 0.5, 0.4976], ["Ga", 0.1667, 0.8333, 0.4976], ["Ga", 0.0, 0.0, 0.4976], ["Ga", 0.1667, 0.3333, 0.4976], ["Ga", 0.3333, 0.6667, 0.4976], ["Ga", 0.3333, 0.1667, 0.4976], ["Ga", 0.5, 0.5, 0.4976], ["Ga", 0.6667, 0.8333, 0.4976], ["Ga", 0.5, 0.0, 0.4976], ["Ga", 0.6667, 0.3333, 0.4976], ["Ga", 0.8333, 0.6667, 0.4976], ["Ga", 0.8333, 0.1667, 0.4976], ["N", 0.1667, 0.6667, 0.4836], ["N", 0.3333, 1.0, 0.4836], ["N", 0.1667, 0.1667, 0.4836], ["N", 0.3333, 0.5, 0.4836], ["N", 0.5, 0.8333, 0.4836], ["N", 0.5, 0.3333, 0.4836], ["N", 0.6667, 0.6667, 0.4836], ["N", 0.8333, 1.0, 0.4836], ["N", 0.6667, 0.1667, 0.4836], ["N", 0.8333, 0.5, 0.4836], ["N", 0.0, 0.8333, 0.4836], ["N", 1.0, 0.3333, 0.4836], ["Ga", 0.1667, 0.6667, 0.441], ["Ga", 0.3333, 1.0, 0.441], ["Ga", 0.1667, 0.1667, 0.441], ["Ga", 0.3333, 0.5, 0.441], ["Ga", 0.5, 0.8333, 0.441], ["Ga", 0.5, 0.3333, 0.441], ["Ga", 0.6667, 0.6667, 0.441], ["Ga", 0.8333, 1.0, 0.441], ["Ga", 0.6667, 0.1667, 0.441], ["Ga", 0.8333, 0.5, 0.441], ["Ga", 0.0, 0.8333, 0.441], ["Ga", 1.0, 0.3333, 0.441], ["N", 0.0, 0.5, 0.4271], ["N", 0.1667, 0.8333, 0.4271], ["N", 0.0, 0.0, 0.4271], ["N", 0.1667, 0.3333, 0.4271], ["N", 0.3333, 0.6667, 0.4271], ["N", 0.3333, 0.1667, 0.4271], ["N", 0.5, 0.5, 0.4271], ["N", 0.6667, 0.8333, 0.4271], ["N", 0.5, 0.0, 0.4271], ["N", 0.6667, 0.3333, 0.4271], ["N", 0.8333, 0.6667, 0.4271], ["N", 0.8333, 0.1667, 0.4271], ["Ga", 0.0, 0.5, 0.3845], ["Ga", 0.1667, 0.8333, 0.3845], ["Ga", 0.0, 0.0, 0.3845], ["Ga", 0.1667, 0.3333, 0.3845], ["Ga", 0.3333, 0.6667, 0.3845], ["Ga", 0.3333, 0.1667, 0.3845], ["Ga", 0.5, 0.5, 0.3845], ["Ga", 0.6667, 0.8333, 0.3845], ["Ga", 0.5, 0.0, 0.3845], ["Ga", 0.6667, 0.3333, 0.3845], ["Ga", 0.8333, 0.6667, 0.3845], ["Ga", 0.8333, 0.1667, 0.3845], ["N", 0.1667, 0.6667, 0.3706], ["N", 0.3333, 1.0, 0.3706], ["N", 0.1667, 0.1667, 0.3706], ["N", 0.3333, 0.5, 0.3706], ["N", 0.5, 0.8333, 0.3706], ["N", 0.5, 0.3333, 0.3706], ["N", 0.6667, 0.6667, 0.3706], ["N", 0.8333, 1.0, 0.3706], ["N", 0.6667, 0.1667, 0.3706], ["N", 0.8333, 0.5, 0.3706], ["N", 0.0, 0.8333, 0.3706], ["N", 1.0, 0.3333, 0.3706], ["H", 0.3333, 1.0, 0.3484], ["H", 0.1667, 0.1667, 0.3484], ["H", 0.3333, 0.5, 0.3484], ["H", 0.5, 0.8333, 0.3484], ["H", 0.6667, 0.6667, 0.3484], ["H", 0.6667, 0.1667, 0.3484], ["H", 0.8333, 0.5, 0.3484], ["H", 0.0, 0.8333, 0.3484], ["H", 1.0, 0.3333, 0.3484], ["Ga", 0.0027, 0.5013, 0.0011], ["Ga", 0.1719, 0.8429, 0.998], ["Ga", 0.9986, 0.9978, 0.0006], ["Ga", 0.1636, 0.329, 0.0012], ["Ga", 0.3311, 0.6617, 0.9982], ["Ga", 0.3367, 0.1726, 0.0008], ["Ga", 0.5023, 0.5018, 0.0007], ["Ga", 0.6669, 0.8323, 0.0009], ["Ga", 0.5025, 0.0018, 0.0005], ["Ga", 0.667, 0.3343, 0.0012], ["Ga", 0.8353, 0.6692, 0.0014], ["Ga", 0.8334, 0.1659, 0.9998], ["N", 0.1711, 0.6731, 0.0126], ["N", 0.3392, 0.0061, 0.014], ["N", 0.1658, 0.164, 0.0145], ["N", 0.3318, 0.4976, 0.0135], ["N", 0.4966, 0.8292, 0.0132], ["N", 0.5023, 0.3374, 0.0151], ["N", 0.6672, 0.6673, 0.0149], ["N", 0.8324, 0.9995, 0.0145], ["N", 0.6695, 0.1686, 0.0142], ["N", 0.8357, 0.5017, 0.0137], ["N", 0.0039, 0.8348, 0.0144], ["N", 0.9981, 0.3322, 0.0146], ["Ga", 0.1682, 0.6687, 0.0556], ["Ga", 0.334, 0.0007, 0.0562], ["Ga", 0.1665, 0.166, 0.0566], ["Ga", 0.3332, 0.5, 0.0562], ["Ga", 0.4991, 0.8323, 0.056], ["Ga", 0.5001, 0.3339, 0.0569], ["Ga", 0.6667, 0.6668, 0.0568], ["Ga", 0.8334, 0.0001, 0.0565], ["Ga", 0.6673, 0.1669, 0.0565], ["Ga", 0.8337, 0.5003, 0.0564], ["Ga", 0.0012, 0.834, 0.0564], ["Ga", 0.9992, 0.3327, 0.0566], ["N", 0.0, 0.5, 0.0704], ["N", 0.1667, 0.8333, 0.0704], ["N", 0.0, 0.0, 0.0704], ["N", 0.1667, 0.3333, 0.0704], ["N", 0.3333, 0.6667, 0.0704], ["N", 0.3333, 0.1667, 0.0704], ["N", 0.5, 0.5, 0.0704], ["N", 0.6667, 0.8333, 0.0704], ["N", 0.5, 0.0, 0.0704], ["N", 0.6667, 0.3333, 0.0704], ["N", 0.8333, 0.6667, 0.0704], ["N", 0.8333, 0.1667, 0.0704], ["Ga", 0.0, 0.5, 0.113], ["Ga", 0.1667, 0.8333, 0.113], ["Ga", 0.0, 0.0, 0.113], ["Ga", 0.1667, 0.3333, 0.113], ["Ga", 0.3333, 0.6667, 0.113], ["Ga", 0.3333, 0.1667, 0.113], ["Ga", 0.5, 0.5, 0.113], ["Ga", 0.6667, 0.8333, 0.113], ["Ga", 0.5, 0.0, 0.113], ["Ga", 0.6667, 0.3333, 0.113], ["Ga", 0.8333, 0.6667, 0.113], ["Ga", 0.8333, 0.1667, 0.113], ["N", 0.1667, 0.6667, 0.127], ["N", 0.3333, 1.0, 0.127], ["N", 0.1667, 0.1667, 0.127], ["N", 0.3333, 0.5, 0.127], ["N", 0.5, 0.8333, 0.127], ["N", 0.5, 0.3333, 0.127], ["N", 0.6667, 0.6667, 0.127], ["N", 0.8333, 1.0, 0.127], ["N", 0.6667, 0.1667, 0.127], ["N", 0.8333, 0.5, 0.127], ["N", 0.0, 0.8333, 0.127], ["N", 1.0, 0.3333, 0.127], ["Ga", 0.1667, 0.6667, 0.1696], ["Ga", 0.3333, 1.0, 0.1696], ["Ga", 0.1667, 0.1667, 0.1696], ["Ga", 0.3333, 0.5, 0.1696], ["Ga", 0.5, 0.8333, 0.1696], ["Ga", 0.5, 0.3333, 0.1696], ["Ga", 0.6667, 0.6667, 0.1696], ["Ga", 0.8333, 1.0, 0.1696], ["Ga", 0.6667, 0.1667, 0.1696], ["Ga", 0.8333, 0.5, 0.1696], ["Ga", 0.0, 0.8333, 0.1696], ["Ga", 1.0, 0.3333, 0.1696], ["N", 0.0, 0.5, 0.1835], ["N", 0.1667, 0.8333, 0.1835], ["N", 0.0, 0.0, 0.1835], ["N", 0.1667, 0.3333, 0.1835], ["N", 0.3333, 0.6667, 0.1835], ["N", 0.3333, 0.1667, 0.1835], ["N", 0.5, 0.5, 0.1835], ["N", 0.6667, 0.8333, 0.1835], ["N", 0.5, 0.0, 0.1835], ["N", 0.6667, 0.3333, 0.1835], ["N", 0.8333, 0.6667, 0.1835], ["N", 0.8333, 0.1667, 0.1835], ["Ga", 0.0, 0.5, 0.2261], ["Ga", 0.1667, 0.8333, 0.2261], ["Ga", 0.0, 0.0, 0.2261], ["Ga", 0.1667, 0.3333, 0.2261], ["Ga", 0.3333, 0.6667, 0.2261], ["Ga", 0.3333, 0.1667, 0.2261], ["Ga", 0.5, 0.5, 0.2261], ["Ga", 0.6667, 0.8333, 0.2261], ["Ga", 0.5, 0.0, 0.2261], ["Ga", 0.6667, 0.3333, 0.2261], ["Ga", 0.8333, 0.6667, 0.2261], ["Ga", 0.8333, 0.1667, 0.2261], ["N", 0.1667, 0.6667, 0.24], ["N", 0.3333, 1.0, 0.24], ["N", 0.1667, 0.1667, 0.24], ["N", 0.3333, 0.5, 0.24], ["N", 0.5, 0.8333, 0.24], ["N", 0.5, 0.3333, 0.24], ["N", 0.6667, 0.6667, 0.24], ["N", 0.8333, 1.0, 0.24], ["N", 0.6667, 0.1667, 0.24], ["N", 0.8333, 0.5, 0.24], ["N", 0.0, 0.8333, 0.24], ["N", 1.0, 0.3333, 0.24], ["H", 0.3333, 1.0, 0.2622], ["H", 0.1667, 0.1667, 0.2622], ["H", 0.3333, 0.5, 0.2622], ["H", 0.5, 0.8333, 0.2622], ["H", 0.6667, 0.6667, 0.2622], ["H", 0.6667, 0.1667, 0.2622], ["H", 0.8333, 0.5, 0.2622], ["H", 0.0, 0.8333, 0.2622], ["H", 1.0, 0.3333, 0.2622], ["O", 0.2454, 0.3628, 0.7814], ["O", 0.9843, 0.8259, 0.9107], ["O", 0.3037, 0.8397, 0.6949], ["Ta", 0.1795, 0.6922, 0.6709], ["O", 0.9041, 0.7417, 0.8052], ["O", 0.6624, 0.8367, 0.6508], ["O", 0.9163, 0.3506, 0.6906], ["O", 0.6583, 0.0933, 0.9025], ["O", 0.0922, 0.9346, 0.7625], ["O", 0.1964, 0.8441, 0.8017], ["O", 0.9811, 0.9926, 0.9604], ["Ta", 0.6774, 0.9906, 0.6746], ["O", 0.7141, 0.0772, 0.7755], ["O", 0.9788, 0.9642, 0.6477], ["Ta", 0.0797, 0.7614, 0.8817], ["O", 0.9346, 0.9985, 0.8028], ["Hf", 0.357, 0.7214, 0.7203], ["Ta", 0.3724, 0.7155, 0.854], ["O", 0.3042, 0.5925, 0.7562], ["O", 0.8331, 0.9931, 0.9182], ["O", 0.1213, 0.2937, 0.6522], ["O", 0.6161, 0.5376, 0.7116], ["Ta", 0.6011, 0.3936, 0.739], ["O", 0.5138, 0.5122, 0.9602], ["O", 0.6055, 0.5273, 0.7705], ["Ta", 0.9983, 0.2422, 0.6844], ["O", 0.8791, 0.6749, 0.7498], ["O", 0.4546, 0.12, 0.8499], ["O", 0.0894, 0.8967, 0.8496], ["Ta", 0.1432, 0.5224, 0.9304], ["O", 0.3081, 0.5628, 0.9024], ["O", 0.2611, 0.4775, 0.8429], ["Ta", 0.0495, 0.7929, 0.7347], ["O", 0.2393, 0.9559, 0.8915], ["O", 0.1958, 0.7081, 0.8599], ["Ta", 0.2861, 0.4143, 0.7402], ["O", 0.4326, 0.4438, 0.9117], ["O", 0.712, 0.3508, 0.6486], ["Ta", 0.0714, 0.9168, 0.804], ["O", 0.0306, 0.3401, 0.9135], ["Hf", 0.261, 0.7242, 0.785], ["O", 0.7848, 0.7729, 0.6905], ["Ta", 0.8403, 0.4637, 0.6763], ["O", 0.1057, 0.6496, 0.9121], ["O", 0.3995, 0.336, 0.737], ["O", 0.1284, 0.2995, 0.7171], ["Ta", 0.1308, 0.3871, 0.8087], ["O", 0.7291, 0.3008, 0.8639], ["O", 0.7564, 0.4155, 0.7644], ["O", 0.644, 0.3353, 0.9619], ["O", 0.8659, 0.0623, 0.6957], ["O", 0.5248, 0.1917, 0.7491], ["Ta", 0.002, 0.174, 0.9343], ["O", 0.2715, 0.2456, 0.8677], ["O", 0.6724, 0.6952, 0.9156], ["Ta", 0.7737, 0.5654, 0.787], ["O", 0.0121, 0.5258, 0.6486], ["O", 0.1243, 0.82, 0.6489], ["O", 0.8369, 0.6353, 0.6501], ["O", 0.4773, 0.8995, 0.8655], ["O", 0.712, 0.3859, 0.707], ["Ta", 0.6527, 0.9843, 0.9354], ["Ta", 0.6099, 0.0976, 0.8634], ["Ta", 0.846, 0.8229, 0.9347], ["O", 0.184, 0.5736, 0.6991], ["O", 0.5494, 0.0097, 0.6511], ["O", 0.9839, 0.6584, 0.6943], ["O", 0.8291, 0.1466, 0.6504], ["O", 0.1269, 0.132, 0.9161], ["O", 0.0008, 0.2423, 0.8339], ["O", 0.0329, 0.5013, 0.9621], ["Ta", 0.5832, 0.0608, 0.7484], ["O", 0.4321, 0.1827, 0.9137], ["Hf", 0.2381, 0.0466, 0.9321], ["O", 0.7319, 0.4762, 0.823], ["Ta", 0.2709, 0.0837, 0.8562], ["O", 0.3462, 0.2086, 0.9613], ["O", 0.8383, 0.6992, 0.9624], ["Ta", 0.7187, 0.4618, 0.8655], ["O", 0.0704, 0.918, 0.7034], ["O", 0.3153, 0.6933, 0.6467], ["O", 0.3241, 0.619, 0.9569], ["O", 0.2246, 0.1001, 0.8177], ["Ta", 0.8643, 0.117, 0.8056], ["Ta", 0.5833, 0.6494, 0.6867], ["O", 0.8273, 0.1378, 0.9594], ["O", 0.663, 0.8259, 0.9603], ["Ta", 0.5268, 0.3486, 0.9351], ["O", 0.1266, 0.2989, 0.9621], ["O", 0.4369, 0.8781, 0.7549], ["O", 0.5363, 0.4413, 0.8578], ["O", 0.7178, 0.0744, 0.8354], ["O", 0.9752, 0.2718, 0.7817], ["O", 0.6702, 0.4393, 0.9064], ["O", 0.6371, 0.0671, 0.7104], ["O", 0.8976, 0.6232, 0.8694], ["O", 0.171, 0.7293, 0.7455], ["O", 0.5541, 0.8086, 0.6993], ["Ta", 0.9539, 0.8192, 0.6719], ["Ta", 0.3824, 0.4505, 0.8714], ["O", 0.4982, 0.6515, 0.865], ["O", 0.1138, 0.5435, 0.8021], ["O", 0.5149, 0.8146, 0.9178], ["O", 0.1978, 0.899, 0.9601], ["O", 0.4027, 0.5576, 0.7103], ["Ta", 0.4873, 0.635, 0.9298], ["O", 0.5364, 0.0052, 0.9613], ["O", 0.518, 0.5408, 0.6528], ["O", 0.4041, 0.7477, 0.8149]]}, "definitions": "The barrier for holes is the channel's valence edge less the insulator's, and that for electrons is the insulator's conduction edge less the channel's. By our own rule, the glass's valence edge passes over one filled level for every 20 anions, which in oxides usually puts it 0.2 to 0.7 eV under the highest, and with nitrogen can put it further. Its conduction edge passes over up to as many empty levels that are spread over fewer than ten atoms.", "run_times": ["r²SCAN and HSE06 on the channel's crystal (4 atoms): 11 s on 16 vCPUs (Intel Xeon).", "melt, quench and vibrations of the glass with PET-MAD, 6 runs (100 atoms): 1,590 to 1,985 s each on 4 vCPUs (AMD EPYC).", "r²SCAN relaxation of the glass in the DFT code, 6 runs (100 atoms): 165 to 435 s each on 16 vCPUs (AMD EPYC, Intel Xeon).", "levels of the glass in the DFT code, once with HSE06 and twice with dielectric-dependent PBE0, 6 runs (100 atoms): 236 to 501 s each on 16 vCPUs (AMD EPYC).", "melt and quench of the insulator on the channel with PET-MAD, 10 runs (277 atoms): 744 to 1,832 s each on 16 vCPUs (AMD EPYC, Intel Xeon).", "r²SCAN relaxation of the stack in the DFT code, 10 runs (367 atoms): 449 to 983 s each on 16 vCPUs (AMD EPYC, Intel Xeon)."]}